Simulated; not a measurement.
{"formula": "Ti2NbNi2Zn2", "space_group": "R-3m", "property": "plasma frequency and Fermi velocity", "method": {"name": "r²SCAN", "program": "The DFT code and BoltzTraP2 26.3.1", "known_error": "In our tests on 28 metals, its plasma frequencies missed the measured ones by 13% in the median and were mostly too high, most of all in the magnets Fe and FeSn, at 1.7 and 2.6 times the measured."}, "notes": ["BoltzTraP2 interpolated the bands from 512 irreducible k-points. The sums over the Fermi surface are at 300 K, without spin–orbit coupling. The plasma frequency is Drude's, unscreened. All electrons are taken to have one mean free path λ, which isn't calculated. Correlations that make electrons heavier are left out."], "structure": {"cell": {"a": 4.21, "c": 19.847}, "sites": [["Ti", "6c", 0, 0, 0.3977], ["Nb", "3a", 0, 0, 0], ["Ni", "6c", 0, 0, 0.2598], ["Zn", "6c", 0, 0, 0.1382]], "relaxed_in": "r²SCAN", "starting_structure": "a calculated one from the Alexandria database"}, "values": {"plasma_frequency_eV": 3.49, "rms_fermi_velocity_1e5_m_per_s": 3.28, "resistivity_times_mean_free_path_1e-16_ohm_m2": 14.0, "lowest_plasma_frequency_eV": 3.43, "highest_plasma_frequency_eV": 3.59, "resistivity_times_mean_free_path_along_best_axis_1e-16_ohm_m2": 13.4, "resistivity_times_mean_free_path_along_worst_axis_1e-16_ohm_m2": 14.2}, "ground_state": {"method": "r²SCAN", "program": "dft", "energy_above_hull_meV_per_atom": 120, "magnetic_order": "none"}, "notes_on_the_results": {"notes": ["The plasma frequency is 3.43 eV in the ab plane and 3.59 along c, with a root mean square of 3.49. On their own k-mesh, these sums have 0.63 states per eV and atom at the Fermi level.", "The resistivity times λ is 14.2 × 10⁻¹⁶ Ω m² in the ab plane and 13.4 along c, with a harmonic mean of 14.0."]}, "run_times": {"this_property": ["r²SCAN single point with band energies, 2 runs (7 atoms, 500 k-points): 17 s (bands at 98 k-points) and 19 s (bands at 213 k-points) on 4 vCPUs (AMD EPYC).", "r²SCAN single point with band energies, 3 runs (7 atoms, 500 k-points): from 7 s (bands at 512 k-points) to 11 s (bands at 320 k-points) on 16 vCPUs (AMD EPYC), summing to 26 s.", "BoltzTraP2, band interpolation and Boltzmann transport, 3 runs (7 atoms, 6 bands): from 4 s (98 irreducible k-points) to 5 s (512 irreducible k-points) on 4 vCPUs (Intel Xeon), summing to 13 s.", "Together these used 10 vCPU-minutes."]}}